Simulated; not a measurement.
{"material": "amorphous Al₅₅Ge₄₀Si₅ oxide", "family": "silicate glasses and oxynitrides", "design": {"base": "Al", "second": "Ge", "second_percent": 40, "third": "Si", "third_percent": 5, "fourth": null, "fourth_percent": 0, "nitrogen": 0}, "nominal_atomic_percent": {"Al": 20.18, "Ge": 14.68, "O": 63.3, "Si": 1.83}, "method": "One cell of this glass, which learned potentials quenched from the melt and DFT then relaxed. One cell's values scatter about the glass's. Springs kept the hot anions from pairing. So fast a quench leaves more disorder than a real glass has, and the composition may really crystallise or unmix. VASP then calculated the cells in r²SCAN+rVV10 at one k-point, without spin. A learned potential proposes how the ions follow a strain or a field, and directions in which it slides are pinned. That can leave one cell's modulus a fifth too high. The moduli are Voigt's averages, an upper bound. Neighbours are counted within 1.32 times the cation's usual distance to its three nearest anions, and their means are over the cations. The mean bond length averages each kind of bond's median. The formation energy is from the elements' crystals and molecules, with no correction. The electrons' responses are plain r²SCAN's. The spectrum is of independent electrons on a finer mesh, with the empty bands raised by HSE06's shift. Tauc's line is fitted where α is 30,000 to 200,000 per cm, and no gap is given where it ends well below the cells' lowest transitions. The index is at 633 nm, from ε∞ in a finite field, with that spectrum's dispersion.", "check_against_measurements": {"summary": "Against measurements on dense films and bulk glasses of oxides and oxynitrides, this method's mean error, and its root-mean-square error in a change, were: density 1% low and 5% (45 cases); Young's modulus 18% low and 21% (29 cases); index 1% high and 3% (34 cases); dielectric constant κ 3% low and 37% (76 cases); Tauc gap 13% low and 23% (31 cases, and 1 with no value). Over amorphous materials of all sorts, they were 1% high and 2% for 50 bond lengths, and 1% high and 13% for 53 coordination numbers. No formation energy or thermal conductivity was compared.", "properties": {"density": {"bar": "met", "least_change_taken_as_resolved": "12%"}, "Young's modulus": {"bar": "missed, with an error in a change of 21% (23% among films), against a bar of 11% and 64% for predicting no change", "least_change_taken_as_resolved": "26%"}, "refractive index": {"bar": "missed, with an error in a change of 4.1% among films, against a bar of 3.5% and 19% for predicting no change", "least_change_taken_as_resolved": "7%"}, "dielectric constant κ": {"bar": "missed, with an error in a change of 37% (45% among films), against a bar of 15% and 90% for predicting no change", "least_change_taken_as_resolved": "57%"}, "Tauc gap": {"bar": "missed, with an error in a change of 23%, against a bar of 9% and 39% for predicting no change", "least_change_taken_as_resolved": "26%"}, "mean bond length": {"bar": "missed, with an error in a change of 2.7% among films, against a bar of 2% and 22% for predicting no change", "least_change_taken_as_resolved": "4%"}, "mean coordination number": {"bar": "missed, with an error in a change of 13% (15% among films), against a bar of 10% and 69% for predicting no change", "least_change_taken_as_resolved": "17%"}}}, "atoms_in_the_cell": {"Al": 20, "Ge": 14, "O": 62, "Si": 2}, "density_g_per_cm3": 4.115, "mean_coordination": 4.778, "mean_bond_length_angstrom": 1.809, "formation_energy_ev_per_atom": -2.582, "failures": ["It gave no elastic constants."], "structure_from_the_learned_potential": {"cubic_cell_side_angstrom": 10.257, "positions_angstrom": {"Al": [[1.292, 4.911, 9.646], [4.996, 7.784, 9.057], [9.743, 4.073, 2.125], [6.132, 6.253, 1.186], [8.709, 0.363, 0.565], [3.337, 4.664, 4.582], [0.98, 9.176, 1.986], [6.828, 8.025, 6.691], [4.353, 0.279, 9.985], [10.16, 6.709, 7.288], [1.409, 0.943, 0.27], [6.426, 0.604, 5.087], [3.829, 3.827, 1.242], [4.578, 8.643, 2.025], [3.28, 2.806, 8.726], [6.032, 1.126, 2.284], [9.334, 2.321, 8.758], [5.951, 3.399, 4.854], [0.729, 5.763, 4.479], [1.99, 8.276, 9.322]], "Ge": [[9.302, 7.712, 10.024], [3.355, 1.702, 5.879], [1.736, 2.137, 3.16], [3.76, 9.33, 6.51], [8.721, 6.874, 2.47], [7.352, 5.735, 8.834], [2.686, 6.518, 1.72], [9.602, 0.838, 6.15], [8.481, 9.701, 3.515], [6.997, 3.165, 0.579], [3.111, 6.368, 7.367], [0.839, 3.753, 6.707], [6.237, 1.978, 8.043], [7.944, 5.431, 6.005]], "O": [[9.996, 1.499, 10.187], [5.753, 0.57, 8.961], [9.085, 6.079, 9.051], [4.936, 3.062, 8.382], [6.885, 6.137, 2.817], [3.702, 8.972, 9.548], [2.009, 6.597, 0.054], [2.793, 8.274, 1.977], [8.467, 9.22, 9.864], [5.047, 4.931, 4.013], [1.724, 0.789, 2.001], [4.196, 3.179, 5.369], [5.373, 7.744, 0.663], [6.701, 7.341, 8.532], [0.739, 7.185, 5.609], [8.471, 7.079, 6.658], [2.8, 8.817, 5.142], [6.542, 2.05, 6.32], [10.235, 2.438, 5.963], [7.197, 4.72, 7.453], [4.934, 7.652, 3.434], [1.51, 5.57, 7.847], [1.615, 4.357, 5.136], [1.226, 9.471, 0.17], [0.299, 7.873, 8.677], [9.804, 5.115, 6.233], [10.167, 7.625, 1.434], [7.499, 4.25, 4.849], [2.528, 8.057, 7.559], [6.084, 1.993, 3.811], [0.24, 3.598, 8.472], [2.959, 1.406, 9.813], [5.336, 2.841, 1.175], [3.089, 0.551, 7.257], [2.811, 3.943, 9.995], [4.225, 5.557, 1.492], [3.024, 3.298, 2.737], [0.409, 9.706, 6.21], [3.571, 5.964, 5.797], [6.749, 9.985, 3.231], [8.505, 7.982, 3.799], [8.091, 3.867, 1.668], [4.639, 0.369, 5.407], [9.425, 10.073, 2.067], [7.342, 1.369, 1.077], [4.765, 0.097, 1.497], [2.413, 2.93, 7.196], [0.183, 2.825, 3.067], [0.42, 4.594, 0.815], [4.229, 6.226, 8.668], [5.071, 8.424, 7.233], [6.461, 4.976, 10.185], [8.687, 0.784, 4.635], [9.651, 5.557, 3.258], [7.152, 9.523, 5.945], [8.861, 1.028, 7.705], [2.165, 5.884, 3.293], [7.929, 6.917, 0.874], [0.693, 8.972, 3.69], [2.124, 1.387, 4.675], [7.588, 2.741, 9.149], [6.446, 6.664, 5.469]], "Si": [[5.767, 6.412, 4.012], [1.195, 8.731, 5.172]]}}, "structure_relaxed_by_dft": {"cubic_cell_side_angstrom": 10.167, "positions_angstrom": {"Al": [[1.421, 4.904, 9.537], [4.979, 7.753, 8.936], [9.839, 4.15, 2.108], [5.96, 6.201, 1.175], [8.668, 0.397, 0.418], [3.244, 4.57, 4.463], [0.964, 9.071, 1.963], [6.831, 7.998, 6.635], [4.377, 0.256, 9.891], [10.059, 6.622, 7.25], [1.442, 0.918, 0.244], [6.347, 0.63, 4.904], [3.845, 3.785, 1.269], [4.362, 8.507, 1.969], [3.397, 2.747, 8.659], [6.01, 1.13, 2.201], [9.323, 2.338, 8.502], [5.888, 3.362, 4.82], [0.678, 5.645, 4.545], [1.977, 8.222, 9.179]], "Ge": [[9.205, 7.626, 9.931], [3.317, 1.69, 5.88], [1.734, 2.061, 3.171], [3.693, 9.221, 6.39], [8.552, 6.808, 2.466], [7.248, 5.672, 8.745], [2.337, 6.272, 1.665], [8.979, 0.522, 6.271], [8.602, 9.688, 3.448], [7.03, 3.202, 0.527], [3.135, 6.288, 7.241], [0.837, 3.691, 6.781], [6.431, 1.783, 7.938], [7.844, 5.402, 5.912]], "O": [[9.986, 1.464, 9.93], [5.805, 0.441, 8.918], [8.999, 5.986, 8.97], [5.035, 2.834, 8.23], [6.769, 6.062, 2.776], [3.668, 8.906, 9.411], [2.068, 6.595, 10.039], [2.594, 8.079, 1.997], [8.383, 9.126, 9.709], [4.982, 4.871, 3.967], [1.769, 0.734, 1.993], [4.141, 3.151, 5.339], [5.26, 7.686, 0.626], [6.683, 7.326, 8.445], [0.683, 7.119, 5.572], [8.412, 7.038, 6.574], [2.617, 8.848, 5.048], [6.527, 2.006, 6.152], [9.91, 2.226, 6.756], [7.026, 4.724, 7.325], [4.861, 7.649, 3.413], [1.541, 5.509, 7.706], [1.526, 4.172, 5.139], [1.224, 9.372, 0.145], [0.288, 7.802, 8.568], [9.694, 5.025, 6.218], [10.082, 7.505, 1.444], [7.439, 4.217, 4.746], [2.543, 7.983, 7.421], [5.96, 2.022, 3.701], [0.315, 3.714, 8.637], [3.006, 1.391, 9.762], [5.369, 2.84, 1.175], [3.082, 0.508, 7.221], [2.914, 3.91, 9.883], [4.072, 5.526, 1.524], [3.022, 3.246, 2.772], [0.172, 9.551, 6.308], [3.509, 5.91, 5.648], [6.814, 9.991, 3.237], [8.341, 7.959, 3.748], [8.334, 3.996, 1.317], [4.598, 0.325, 5.303], [9.399, 10.01, 1.909], [7.36, 1.427, 1.037], [4.723, 0.056, 1.5], [2.415, 2.878, 7.208], [0.197, 2.771, 2.946], [0.967, 4.872, 1.129], [4.304, 6.161, 8.493], [5.089, 8.404, 7.079], [6.333, 4.946, 10.099], [8.789, 0.914, 4.55], [9.536, 5.519, 3.285], [7.339, 9.579, 5.958], [8.256, 0.932, 7.857], [2.098, 5.781, 3.393], [7.807, 6.892, 0.853], [0.473, 9.051, 3.712], [1.978, 1.414, 4.761], [7.614, 2.872, 9.018], [6.384, 6.671, 5.398]], "Si": [[5.644, 6.374, 3.977], [1.02, 8.703, 5.193]]}}, "run_times": ["melt and quench on the learned potential PET-MAD-S 1.6, 6 runs (98 to 101 atoms): 3,517 to 4,672 s each on 4 vCPUs (AMD EPYC, Intel Xeon).", "r²SCAN+rVV10 relaxation in VASP, 6 runs (98 to 101 atoms): 454 to 1,153 s each on 16 vCPUs (AMD EPYC, Intel Xeon).", "r²SCAN response to a field in VASP, 4 runs (98 to 101 atoms): 627 to 1,432 s each on 16 vCPUs (AMD EPYC, Intel Xeon).", "r²SCAN+rVV10 force constants in VASP, 4 runs (98 to 101 atoms): 671 to 963 s each on 16 vCPUs (AMD EPYC, Intel Xeon).", "r²SCAN+rVV10 elastic constants in VASP, 6 runs (98 to 101 atoms): 1,191 to 2,549 s each on 16 vCPUs (AMD EPYC, Intel Xeon).", "HSE06 levels in VASP, 4 runs (98 to 101 atoms): 149 to 208 s each on 16 vCPUs (AMD EPYC, Intel Xeon).", "r²SCAN optical spectrum in VASP, 4 runs (98 to 101 atoms): 428 to 533 s each on 16 vCPUs (AMD EPYC, Intel Xeon)."]}